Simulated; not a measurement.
{"formula": "Ba3Ir4Si16", "space_group": "I4/mmm", "property": "optical response and colour of a metal", "method": {"name": "r²SCAN", "program": "dft", "known_error": "In our tests on 21 metals, its reflectance near 633 nm missed the measured one by 4 percentage points in the median, but by 19 to 28 in copper, TiN and AuAl₂, and in an earlier test by 38 in VN."}, "notes": ["The spectrum is that of independent particles, without local fields or spin–orbit coupling. The free electrons' damping isn't calculated, but taken as 0.1 eV. The transitions between bands are smeared by 0.1 eV, and their lifetimes, which would smooth peaks and dips, are left out.", "A reflectance is a flat surface's at normal incidence, and the colour is that of its mirror reflection in daylight. They and ε are means over polarisations. The film is free-standing and has that mean ε, and the sunlight is AM1.5G. The sphere is far smaller than the wavelength, and a value for a range is a mean over photon energy. The dip is the lowest clear local minimum from 390 to 750 nm, and its place is only rough.", "The lowest plasmon is taken as the first energy at which ε₁ rises through zero with an ε₂ under 2, or under 5 if that zero is sharp. The strongest peak of energy loss can lie far higher. Over 8 eV ε₁ often grazes zero, so the plasmon can be many eV wide, and another zero could have counted. Its energy hasn't been tested against measurement."], "structure": {"cell": {"a": 6.232, "c": 22.178}, "sites": [["Ba", "2a", 0, 0, 0], ["Ba", "4d", 0, 0.5, 0.25], ["Ir", "8g", 0, 0.5, 0.09], ["Si", "4e", 0, 0, 0.1963], ["Si", "4e", 0, 0, 0.3072], ["Si", "8j", 0.2233, 0.5, 0], ["Si", "16m", 0.2438, 0.2438, 0.1331]], "relaxed_in": "r²SCAN", "starting_structure": "a guess, made by putting other elements into another crystal's structure, and relaxing or resizing it with learned potentials"}, "values": {"unscreened_plasma_energy_of_free_electrons_eV": 3.32, "least_unscreened_plasma_energy_over_polarisations_eV": 2.99, "polarisation_of_plasmon_and_onset": "across c", "lowest_plasmon_eV": 15.45, "interband_onset_eV": null, "reflectance_percent": {"450 nm": 41, "550 nm": 47, "633 nm": 50, "650 nm": 51}, "permittivity_at_633_nm": {"ε1": -1.2, "ε2": 14}, "dip_in_reflectance": {"wavelength_nm": 440, "reflectance_percent": 41}, "interband_ε2": {"0.5 eV": 92, "0.75 eV": 68, "1 eV": 39, "1.25 eV": 27, "1.5 eV": 19, "2 eV": 14, "3 eV": 12, "5 eV": 9.9}, "plasmonic_quality_−ε1/ε2_at_633_nm": 0.08, "colour_CIELAB": {"L*": 75, "a*": -1, "b*": 6, "C*": 6}, "sunlight_absorbed_by_an_opaque_piece_percent": 41, "daylight_through_a_10_nm_film_percent": 31, "width_of_hyperbolic_range_eV": 0.0, "absorption_of_a_small_sphere_in_water_um2_per_um3": {"400 to 700 nm": 18, "700 to 1350 nm": 5.9}, "mean_interband_ε2_from_800_to_2500_nm": 46}, "ground_state": {"method": "r²SCAN", "program": "dft", "energy_above_hull_meV_per_atom": 83, "magnetic_order": "none"}, "notes_on_the_results": {"notes": ["The free electrons' plasma energy is 3.32 eV (3.5 across c and 3.0 along c). The plasmon is given for light polarised across c, where the crystal conducts best. That polarisation's ε₁ first rises through zero at 2.57 eV, but with an ε₂ of 12 that is too damped to count as a plasmon. The lowest zero that is sharp, or has little loss, is the plasmon at 15.45 eV.", "Up to 8 eV, the mean ε₂ of the transitions between bands has a local peak of 14 at 3.5 eV. For light polarised across c, the ε₂ of the transitions between bands is already over 1 at 0.3 eV, the lowest energy that is looked at, so no onset is given. A clear window, in which it stays under 1 just above the plasmon, is looked for only where the plasmon lies under 5 eV.", "At 633 nm, depending on the polarisation, it reflects 52% across c and 46% along c, a contrast of 6 points.", "The absorption of a small sphere of it in water has no strong, clear peak between 0.5 and 5 eV, but rises to 52 μm² per μm³ by 5 eV. The sphere's plasmon needs ε₁ near −3.5 and a small ε₂.", "From 2.13 eV to 2.56 eV, ε₁ is negative for one polarisation and positive for another. But to count as hyperbolic it has to be larger in size than ε₂ in both, and no such range is 0.05 eV wide. Within that stretch it comes nearest at 2.40 eV, where ε is −1.6 + 14i across c and 2.1 + 12i along c."]}, "run_times": {"this_property": ["r²SCAN single point with independent-particle optics (23 atoms, 147 k-points, 243 bands, k·p interpolation between the k-points): 4.2 min on 4 vCPUs (Intel Xeon)."]}}